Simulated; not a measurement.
{"material": "amorphous As₄₃S₄₀Se₁₇", "nominal_atomic_percent": {"As": 43.0, "S": 40.0, "Se": 17.0}, "how_its_cells_were_made": "A learned potential (a NEP) cooled 6 melts of about 100 atoms (starting temperature 1200 K) at 0.7 K/ps, under 0.3 GPa, and another, PET-MAD, annealed them. VASP, in r²SCAN+rVV10 without spin, then relaxed each glass's atoms and volume at 0 K. The melts were cooled under a load, which was chosen to bring six trial glasses near their measured densities. So fast a quench leaves more disorder than a real glass has, and the composition may really crystallise or unmix.", "cell": "Number 5 of 6. One cell's values scatter about the glass's.", "atoms_in_the_cell": {"As": 42, "S": 39, "Se": 17}, "structure": {"method": "A learned potential's quench, last relaxed in r²SCAN+rVV10 by our DFT code.", "cubic_cell_side_angstrom": 13.874, "positions_angstrom": {"As": [[13.66, 11.19, 7.72], [9.88, 12.62, 10.45], [12.54, 3.41, 12.49], [8.72, 0.35, 1.93], [9.61, 9.28, 9.59], [1.72, 6.35, 3.55], [8.89, 1.82, 9.23], [3.42, 3.21, 10.24], [10.51, 0.03, 8.39], [6.65, 6.37, 13.41], [5.78, 12.36, 1.02], [5.53, 4.99, 6.13], [13.77, 12.44, 11.41], [6.92, 12.38, 4.75], [2.08, 2.09, 3.98], [9.14, 5.34, 5.18], [12.17, 7.39, 5.62], [10.08, 6.09, 13.56], [7.11, 9.41, 4.02], [9.95, 5.17, 7.59], [2.31, 3.6, 6.94], [4.87, 2.81, 13.3], [5.15, 12.04, 8.18], [5.1, 9.06, 1.0], [10.26, 5.62, 11.07], [1.68, 9.38, 2.26], [12.04, 10.4, 4.0], [5.0, 1.0, 3.44], [13.25, 11.62, 1.11], [0.64, 9.16, 10.74], [4.95, 9.58, 8.76], [10.11, 3.14, 2.43], [3.59, 6.62, 8.29], [12.37, 12.7, 6.23], [7.37, 1.73, 6.13], [2.26, 2.82, 13.25], [0.56, 2.32, 1.97], [0.18, 6.61, 12.84], [12.76, 3.15, 8.34], [5.54, 12.04, 11.48], [7.16, 7.26, 10.25], [3.08, 11.43, 6.81]], "S": [[12.95, 0.73, 2.57], [5.36, 5.16, 8.44], [10.11, 1.69, 0.7], [2.36, 7.31, 1.59], [1.94, 1.83, 11.28], [3.92, 2.96, 2.96], [11.64, 6.62, 7.68], [13.73, 4.95, 11.32], [13.43, 5.9, 2.95], [11.32, 11.76, 2.26], [7.18, 6.42, 5.6], [10.76, 11.18, 5.71], [1.75, 1.0, 0.6], [13.82, 11.65, 4.71], [11.76, 4.75, 0.34], [5.21, 1.17, 5.71], [8.45, 11.23, 9.32], [7.29, 0.0, 0.22], [0.3, 2.61, 6.63], [1.72, 5.28, 8.32], [6.87, 10.46, 6.02], [4.25, 12.68, 13.25], [6.76, 10.47, 0.22], [1.4, 10.88, 12.02], [2.74, 9.57, 8.09], [4.1, 12.9, 9.96], [12.91, 5.37, 4.86], [6.42, 7.32, 1.59], [13.49, 9.33, 1.36], [8.23, 8.02, 8.33], [6.94, 1.19, 8.29], [12.62, 11.26, 9.8], [10.68, 3.4, 11.26], [8.18, 11.28, 3.23], [3.32, 2.07, 8.34], [8.69, 8.39, 11.52], [10.94, 3.15, 6.99], [5.3, 2.26, 11.19], [8.53, 13.67, 5.59]], "Se": [[8.43, 0.51, 11.19], [11.94, 11.91, 12.99], [12.57, 8.31, 11.91], [8.17, 4.68, 0.28], [11.7, 1.88, 3.95], [1.44, 12.91, 7.83], [7.98, 5.02, 10.62], [10.05, 7.46, 4.53], [1.36, 8.53, 4.53], [4.9, 9.68, 11.12], [2.89, 13.69, 3.75], [4.07, 6.91, 5.93], [7.83, 2.37, 3.0], [4.53, 5.22, 13.2], [2.14, 7.53, 11.77], [12.52, 0.94, 9.36], [4.82, 9.84, 3.27]]}}, "density": {"method": "The volume that VASP's r²SCAN+rVV10 gave after the learned potential's quench.", "known_error": "It was about 4% under the measured density in 32 chalcogenide glasses and films.", "g_per_cm3": 3.57}, "thermal_conductivity": {"method": "Calculated by the harmonic theory of Allen and Feldman, in r²SCAN+rVV10 without spin, by our plane-wave PAW DFT code. That relaxed the cell's atoms again at its volume, to 0.003 eV/Å, and found its force constants by perturbation theory, at 300 eV and Γ. They were interpolated to 4×4×4 wavevectors, with the long-ranged forces of the Born charges. A mode's diffusivity sums its couplings to the others by the heat flux, and we gave that sum's delta function a Gaussian's standard deviation of 0.54 meV, which is four spacings of the lower half of the modes. The modes have Bose–Einstein statistics, and the structure is frozen at every temperature. Anharmonicity, the long free paths of sound waves, any electrons' heat and a film's interfaces are left out.", "known_error": "It usually reads low, and it failed its check on changes. For about 35 chalcogenide glasses and films at room temperature, it gave a median of about 0.75 of the measured value, and 0.6 to 1.15 for eight in ten. Most bulk selenides read about 0.7, as did Ge₂Sb₂Te₅, the best-measured film, while one laboratory's films and two Te-rich glasses mostly read high. It followed the changes among bulk Ge–Ga–Se glasses, but among like tellurides it did worse than assuming none. Other temperatures are unchecked, and many such glasses soften or crystallise below 600 K.", "cautions": ["Some of these results are doubtful; see the notes after them."], "at_300_k_w_per_m_k": 0.162, "along_x_y_and_z_at_300_k_w_per_m_k": [0.168, 0.14, 0.178], "by_temperature_w_per_m_k": {"100 K": 0.143, "150 K": 0.153, "200 K": 0.158, "250 K": 0.16, "300 K": 0.162, "400 K": 0.163, "500 K": 0.164, "600 K": 0.165}, "notes_on_the_results": {"cautions": ["In this cell, some interpolated modes away from Γ are imaginary, and are left out."]}}, "dielectric_response": {"method": "Perturbation theory in r²SCAN+rVV10 by our DFT code, on one shifted k-point, with the ions' part from the harmonic modes at Γ. One soft mode can dominate that part in a cell.", "known_error": "These weren't checked against measurements, and defect levels in a quenched cell's gap can inflate them. In 99 chalcogenide cells the electronic constant was a median 6% above that of a method in VASP, and the static one 9%.", "electronic_dielectric_constant": 6.95, "static_dielectric_constant": 9.5, "mean_born_charges_e": {"As": 1.61, "S": -1.28, "Se": -1.03}}, "run_times": ["r²SCAN+rVV10 relaxation, perturbation theory with a field and Allen–Feldman sums in our DFT code (98 atoms): 540 s on 16 vCPUs (AMD EPYC)."]}